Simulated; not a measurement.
{"reaction": "[GaCl2(SH)]2 → 2 GaCl2(SH)", "what": "Splitting the dimer of dichloro(sulfanyl)gallium, in the gas", "ligands": {"SH": "sulfanyl"}, "about": "Each species is calculated as one uncharged molecule in vacuum, in its lowest form found, whatever its form in a real solid, liquid or vapour. Molecules are chosen to fill series, and some have never been made.", "series": ["Splitting the dimer of MCl2(SH), in the gas", "Splitting the dimer of Ga(SH)Z2, in the gas", "Splitting the dimer of GaCl2Z, in the gas"], "method": {"program": "The DFT code, in Gaussian basis sets, with all electrons and scalar relativity (X2C).", "structures": "Shapes, conformers and spins were searched with the learned potential OrbMol-v2. The lowest few of each spin were then relaxed in PBE0-D3(BJ), which also gave the harmonic vibrations. That used x2c-TZVPPall on C and H, and the energies' basis on other atoms.", "energies": "Single points on those structures, each with a search for lower electronic states, in x2c-TZVPPall (quadruple zeta from K on) with added diffuse functions, and with no counterpoise correction. Open shells are unrestricted, and so is a singlet where that lowers it. Each species has the spin that is lowest in ωB97M-V, which is the main method. ωB97M(2) is a double hybrid.", "CCSD(T)": "On restricted Hartree–Fock orbitals, in x2c-TZVPPall, plus MP2's change on going to x2c-QZVPPall with added diffuse functions. Hf to Hg instead have cc-pwCVTZ-PP and cc-pwCVQZ-PP, with core potentials. The valence is correlated, with any shells just under it, and the rest is frozen. It isn't extrapolated to a complete basis.", "thermal_terms": "An ideal gas at 1 bar, of rigid rotors with PBE0-D3(BJ)'s unscaled harmonic vibrations. The entropy of modes under about 100 cm⁻¹ is damped by Grimme's formula. Only one conformer counts, so entropies and free energies of floppy molecules are rough. All the methods share these terms, and the spin–orbit shift.", "charges_and_bond_orders": "Intrinsic charges and spin populations come from the DFT code's own form of intrinsic atomic orbitals, and bond orders are Wiberg–Mayer indices in similar orbitals.", "spin_orbit_coupling": "Only degenerate radicals' first-order lowering is counted, from their PBE0 orbitals, or for a free atom from the DFT code's built-in PBE atom."}, "check_against_measurements": "This reaction counts as unchecked, as the check had too few cases like it. On 20 measured enthalpies of splitting dimers (halides of Li, Na, K, Al, Ga, In, Sn and Fe, and Al2Me6), ωB97M-V is off by a mean of 5 kJ/mol (3.1%), and passes the marks that were set beforehand.", "check_of_the_search": "Of 139 random reactions that were searched again, with 2.5 times the effort and other random starts, 0 of 263 species and 2 of 32 saddles came out over 4 kJ/mol lower. The largest fall in a barrier was 41 kJ/mol (13%). The reaction enthalpies moved by a mean of 0.1 kJ/mol (0.04%). That leaves out 1 whose repeat hadn't ended.", "products_less_reactants": {"enthalpy_at_298_K_kJ_per_mol": {"ωB97M-V": 119.9, "PBE0-D3(BJ)": 130.3, "r²SCAN-D4": 125.4, "ωB97M(2)": 122.9, "CCSD(T)": 121.5}, "agreement": "The 5 values agree on its sign. They span 10 kJ/mol, or 9% of ωB97M-V's.", "its_parts_kJ_per_mol": {"ωB97M-V electronic energy": 125.8, "spin–orbit shift": 0.0, "PBE0-D3(BJ) zero-point energy": -5.6, "heating to 298 K": -0.4}, "PBE0-D3(BJ)_entropy_at_298_K_J_per_mol_K": 202, "ωB97M-V_Gibbs_energy_at_1_bar_kJ_per_mol": {"298 K": 60, "500 K": 16, "700 K": -27}, "D3(BJ)_dispersion's_part_of_PBE0's_value_kJ_per_mol": 23.7}, "ceilings_on_the_rate": {"method": "A rough ceiling, as no path was searched: the equilibrium constant, times the rate at which the two products would rejoin if every collision of hard spheres 5 Å across did so, and at most kT/h. A barrier to rejoining, a change of spin or the need to line up makes the real rate lower, perhaps by powers of ten. It's the forward rate alone, in the high-pressure limit, so a small molecule at a reactor's pressure can be far slower, and a surface far faster. The rates aren't checked against measurements, and an error of 10 kJ/mol changes one 8-fold at 300 °C. The methods share their entropies, whose error can be tenfold too, and isn't in the spread.", "200 °C": {"log10_of_the_rate_per_s": {"ωB97M-V": 6.9, "PBE0-D3(BJ)": 5.7, "r²SCAN-D4": 6.3, "ωB97M(2)": 6.6, "CCSD(T)": 6.7}, "spread_across_methods_in_powers_of_ten": 1.2, "in_ωB97M-V": {"set_by": "the products' parting", "ΔH_kJ_per_mol": 117, "log10_of_the_prefactor_of_exp(−ΔH/RT)_per_s": 19.9}}, "300 °C": {"log10_of_the_rate_per_s": {"ωB97M-V": 9.2, "PBE0-D3(BJ)": 8.3, "r²SCAN-D4": 8.7, "ωB97M(2)": 9.0, "CCSD(T)": 9.1}, "spread_across_methods_in_powers_of_ten": 1.0, "in_ωB97M-V": {"set_by": "the products' parting", "ΔH_kJ_per_mol": 116, "log10_of_the_prefactor_of_exp(−ΔH/RT)_per_s": 19.8}}, "400 °C": {"log10_of_the_rate_per_s": {"ωB97M-V": 10.9, "PBE0-D3(BJ)": 10.1, "r²SCAN-D4": 10.4, "ωB97M(2)": 10.6, "CCSD(T)": 10.7}, "spread_across_methods_in_powers_of_ten": 0.8, "in_ωB97M-V": {"set_by": "the products' parting", "ΔH_kJ_per_mol": 114, "log10_of_the_prefactor_of_exp(−ΔH/RT)_per_s": 19.7}}}, "species": [{"species": "[GaCl2(SH)]2", "name": "dichloro(sulfanyl)gallium dimer", "formula": "H2Cl4Ga2S2", "spin": "singlet", "starts_relaxed": {"by the learned potential": 64, "by DFT, until clearly higher": 3}, "in_PBE0-D3(BJ)": {"bonds_to_the_centre": [{"ligand": "Cl", "count": 4, "distances_Å": {"Ga–Cl": 2.13}, "bond_order": 0.94, "relaxed_force_constant_N_per_m": 240, "ligand's_intrinsic_charge_e": -0.32}, {"ligand": "SH", "count": 2, "binds": "bridging", "distances_Å": {"Ga–S": [2.364, 2.364]}, "sum_of_those_bonds'_orders": 1.27, "ligand's_intrinsic_charge_e": -0.02}], "angles_degrees": {"Cl–Ga–Cl": [122], "Cl–Ga–S": [108, 109, 110], "S–Ga–S": [96]}, "distance_between_the_centres_Å": 3.167, "bond_order_between_the_centres": 0.05, "centre's_charge_e": {"intrinsic": 0.65, "Bader": 1.53}, "dipole_moment_D": 0.06, "highest_filled_level_eV": -9.08, "orbital_gap_eV": 7.19, "zero_point_energy_kJ_per_mol": 69.6, "entropy_at_298_K_J_per_mol_K": 495, "strongest_harmonic_infrared_bands_[cm⁻¹,km/mol]": [[116, 31], [276, 57], [325, 46], [385, 109], [446, 145]], "atoms_Å": "Ga 0.000 0.000 0.000; Cl -1.332 0.632 1.537; Cl 1.094 -1.822 0.142; S 1.510 1.747 -0.503; H 2.441 0.905 -0.988; Ga 0.336 1.844 -2.553; Cl 1.656 1.257 -4.117; Cl -0.779 3.656 -2.647; S -1.153 0.074 -2.064; H -2.101 0.903 -1.589"}}, {"species": "GaCl2(SH)", "name": "dichloro(sulfanyl)gallium", "formula": "HCl2GaS", "spin": "singlet", "starts_relaxed": {"by the learned potential": 24, "by DFT, until clearly higher": 3}, "in_PBE0-D3(BJ)": {"bonds_to_the_centre": [{"ligand": "Cl", "count": 2, "distances_Å": {"Ga–Cl": 2.117}, "bond_order": 0.97, "relaxed_force_constant_N_per_m": 253, "ligand's_intrinsic_charge_e": -0.3}, {"ligand": "SH", "count": 1, "distances_Å": {"Ga–S": 2.164}, "bond_order": 1.11, "relaxed_force_constant_N_per_m": 239, "ligand's_intrinsic_charge_e": -0.14}], "angles_degrees": {"Cl–Ga–Cl": [118], "Cl–Ga–S": [120, 122]}, "centre's_charge_e": {"intrinsic": 0.74, "Bader": 1.5}, "dipole_moment_D": 1.45, "highest_filled_level_eV": -8.39, "orbital_gap_eV": 6.61, "zero_point_energy_kJ_per_mol": 32.0, "entropy_at_298_K_J_per_mol_K": 348, "strongest_harmonic_infrared_bands_[cm⁻¹,km/mol]": [[125, 8], [136, 8], [273, 11], [453, 158], [2704, 5]], "atoms_Å": "Ga 0.000 0.000 0.000; Cl -0.684 1.236 -1.577; Cl 1.973 -0.748 -0.104; S -1.267 -0.498 1.682; H -2.292 0.219 1.189"}}], "notes_on_the_results": {"remarks": ["The dimer is bridged by 2 SH."]}, "run_times": ["search over shapes, conformers and spins, with the learned potential OrbMol-v2, 2 runs (5 to 10 atoms): 23 to 76 s each on 4 vCPUs (AMD EPYC, Intel Xeon).", "PBE0-D3(BJ) relaxations and vibrations, in the DFT code (10 atoms): 613 s on 8 vCPUs (AMD EPYC).", "single points in four functionals, with PBE0's charges and bond orders, in the DFT code (10 atoms): 138 s on 8 vCPUs (AMD EPYC).", "PBE0-D3(BJ) relaxations and vibrations, in the DFT code (5 atoms): 185 s on 4 vCPUs (AMD EPYC).", "single points in four functionals, with PBE0's charges and bond orders, in the DFT code (5 atoms): 50 s on 4 vCPUs (AMD EPYC).", "CCSD(T) in a triple-zeta basis, and MP2 in a quadruple-zeta one, in the DFT code (10 atoms): 396 s on 16 vCPUs (Intel Xeon).", "CCSD(T) in a triple-zeta basis, and MP2 in a quadruple-zeta one, in the DFT code (5 atoms): 23 s on 8 vCPUs (AMD EPYC)."]}